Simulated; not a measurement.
{"formula": "Sn3PoS8", "space_group": "R-3m", "property": "refractive index and optical absorption", "method": {"name": "r²SCAN+rVV10 by independent particles, moved to HSE06's gap, without excitons, local fields, phonons or spin–orbit coupling", "program": "dft", "known_error": "In our tests on 54 crystals with direct gaps over 1.2 eV, it missed the refractive index measured below the gap by 3% on average, while Abbe numbers were about a quarter too high, and absorption near the edge was often only half the measured."}, "notes": ["Local fields would lower the index and the absorption most for light polarised perpendicular to its layers. In our tests on four layered semiconductors, that index less the one within the layers was 0.2 to 0.6 too high, so a large birefringence may be half the real one, and a small one many times too small or of the wrong sign. If p, d or f levels of Po form a band edge, spin–orbit coupling mixes them, which can brighten a weak or forbidden transition, though not one that parity forbids.", "The onsets share the error of HSE06's gap. In our tests on 150 semiconductors to which it gave 1 to 4 eV, HSE06 missed the measured gap by 0.3 eV on average, and was up to about 1 eV too narrow in ionic ones.", "The remaining notes are on the crystal's structure and ground state.", "Nearly all the compounds of Po from which the hull is built are copies of like elements' compounds, so a missing competing phase is likelier than usual."], "caution": "Some of these results are doubtful; see the notes after them.", "structure": {"cell": {"a": 7.46, "c": 18.07}, "sites": [["Sn", "9d", 0.5, 0, 0.5], ["Po", "3b", 0, 0, 0.5], ["S", "6c", 0, 0, 0.2468], ["S", "18h", 0.1583, 0.8417, 0.0838]], "relaxed_in": "r²SCAN+rVV10", "starting_structure": "a guess, made by putting other elements into another crystal's structure, with its cell estimated from like compounds, by learned potentials and a fit to DFT's volumes"}, "values": {"refractive_index_at_long_wavelengths": 2.84, "electronic_permittivity": 8.08, "refractive_index_at_589_nm": 3.18, "refractive_index_at_589_nm_by_polarisation": {"across c": 3.31, "along c": 2.88}, "birefringence_at_long_wavelengths": 0.276, "birefringence_at_589_nm": 0.43, "abbe_number": null, "onset_of_direct_absorption_at_1_per_μm_eV": 2.46, "onset_above_band_gap_eV": 1.03, "onset_of_direct_absorption_at_10_per_μm_eV": 2.53, "direct_absorption_at_589_nm_per_μm": 0, "efficiency_of_an_ideal_solar_cell_0.5_μm_thick_by_direct_absorption_percent": 6.9}, "ground_state": {"method": "r²SCAN+rVV10", "program": "dft", "energy_above_hull_meV_per_atom": 10, "magnetic_order": "none"}, "notes_on_the_results": {"notes": ["Every transition is moved up by 0.62 eV, which makes the least direct gap 2.13 eV, as in HSE06. The band gap in HSE06 is 1.44 eV, and without phonons nothing is absorbed between the two.", "The transition across r²SCAN+rVV10's least direct gap, at Γ, is forbidden or nearly so: its Kane energy 2|p|²/m is under 0.01 eV. The first transition at that point whose mean Kane energy is 1 eV or more lies 0.46 eV higher.", "Direct absorption that is under 1 per μm, but can still matter in a thick piece, begins at the least direct gap of 2.13 eV.", "The polarisations' onsets lie close together: their spread, from where one reaches 1 per μm to where all do, is 0.07 eV.", "Up to 9 eV, the mean ε₂, smoothed by 0.1 eV, has peaks of 3.6 at 2.7 eV, 15 at 4.6 eV and 9.7 at 7.4 eV.", "The mean index rises by 0.5663 from 656 to 486 nm, for an Abbe number of 3.8, which doesn't count, since the crystal absorbs at or near those wavelengths.", "Sunlight (AM1.5G) offers 31.4 mA/cm² above the band gap of 1.44 eV, of which a film 500 nm thick on a mirror, with no reflection at its front, absorbs 6.9 by direct transitions. With only the radiative loss of a perfect absorber with that gap, a film's efficiency would be 6.9%. With so indirect a gap a real film also absorbs with a phonon's help, as silicon does, and could be far more efficient.", "Spin–orbit coupling, which is left out, narrows the least direct gap by 0.10 eV, and may move the onsets by as much. The absorption at 589 nm could then be much stronger.", "The remaining notes are on the crystal's structure and ground state.", "The crystal's relaxation began in space group C2/m with 12 atoms in the primitive cell, and ended within 0.03 Å of the higher symmetry of space group R-3m.", "Spin–orbit coupling narrows the gap in r²SCAN+rVV10 little, if at all. In our tests on such compounds of Pb, Bi or Po, that gap was typically 20 to 30% narrower than HSE06's, which may itself be too wide."]}, "run_times": {"this_property": ["HSE06 single point with band energies (12 atoms, 60 k-points, bands at 5 k-points): 76 s on 16 vCPUs (Intel Xeon).", "r²SCAN+rVV10 single point with independent-particle optics, 2 runs (12 atoms, 5×5×5 k-mesh): 18 s (1 k-point for the optics, 21 empty bands) and 4.0 min (54 empty bands, k·p interpolation between the k-points) on 16 vCPUs (Intel Xeon).", "Together these used 90 vCPU-minutes."]}}